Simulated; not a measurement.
{"formula": "NaFe3(SO4)2(OH)6", "space_group": "C2", "property": "vacancy", "of": {"defect": "Fe vacancy", "site": ["Fe", "4c", 0.249, 0.7322, 0.9998], "charge": 0}, "method": {"name": "r²SCAN+U (U = 2.5 eV on Fe) supercell, relaxed in a fixed cell", "program": "dft", "known_error": ""}, "notes": ["It is in an antiferromagnetic supercell of 104 atoms that repeats every 10.1 Å.", "With a U, the energy of elemental Fe has a shift that is fitted to measured formation enthalpies.", "In the compound the chemical potential of Fe is at most its element's, and wherever it is lower, the vacancy costs less by as much.", "Only the neutral defect was calculated, though in a crystal with a gap a charged one may cost less.", "An element's sites are numbered in the order in which the structure lists them.", "The remaining notes are on the crystal's structure and ground state.", "In our tests on oxides, the gap in r²SCAN with a U missed measured ones by 0.5 eV on average, and was about as often too wide as too narrow.", "r²SCAN+U can choose the wrong magnetic order, or give one to a crystal that really has none."], "caution": "The crystal's structure or ground state is in some doubt; see the notes after the results.", "values": {"formation_energy_with_its_atom_put_in_its_element_eV": 8.02, "element_as": "Fe's fitted energy", "change_of_net_moment_muB": 2.0}, "structure": {"cell": {"a": 11.782, "b": 7.344, "c": 6.936, "beta": 121.2}, "sites": [["Na", "2a", 0, 0, 0], ["Fe", "2b", 0, 0.9812, 0.5], ["Fe", "4c", 0.249, 0.7322, 0.9998], ["H", "4c", 0.012, 0.688, 0.6936], ["H", "4c", 0.0126, 0.2781, 0.6919], ["H", "4c", 0.1931, 0.4824, 0.7183], ["S", "4c", 0.1868, 0.4819, 0.3141], ["O", "4c", 0.069, 0.1704, 0.7434], ["O", "4c", 0.07, 0.7944, 0.7421], ["O", "4c", 0.098, 0.4828, 0.4036], ["O", "4c", 0.1613, 0.3165, 0.1744], ["O", "4c", 0.1615, 0.6471, 0.1742], ["O", "4c", 0.1734, 0.9818, 0.4955], ["O", "4c", 0.2426, 0.4826, 0.8827]], "relaxed_in": "r²SCAN+U (U = 2.5 eV on Fe)", "starting_structure": "a measured one from the Crystallography Open Database"}, "ground_state": {"method": "r²SCAN+U", "program": "dft", "energy_above_hull_meV_per_atom": 0, "magnetic_order": "antiferromagnetic"}, "notes_on_the_results": {"notes": ["Of the sites that DFT relaxed, the cheapest is Fe2.", "Relaxing moves the nearest atoms: 6 O by between 0.08 Å inwards and 0.17 Å outwards. The distances that shorten by 0.4 Å or more, to under 3.6 Å, are 1 H–O from 2.77 to 0.98 Å, 2 Na–O from 2.81 to 2.34 Å, 1 Na–O from 3.07 to 2.37 Å, 1 H–Na from 3.18 to 2.77 Å, 1 H–Na from 5.11 to 3.07 Å, 1 Fe–H from 4.18 to 2.63 Å and 23 more, which may include new bonds. Further out, 1 Na and 2 H move by 0.7 to 2.1 Å.", "The crystal's gap in r²SCAN+U is 2.56 eV, and the vacancy leaves 1.0 empty states in it, about 0.5 eV above the valence band, and 1.0 empty states in it, about 1.1 eV above the valence band, and 5.0 empty states in it, about 2.0 eV above the valence band (from 1.7 to 2.2 eV in this cell). Further empty levels lie down to about 0.2 eV under the conduction band.", "If Fe's charge in the crystal is +3, as was assumed, its vacancy leaves three holes. A U can hold them on single atoms, so relaxations were started with them on chosen atoms, and with none chosen. In the lowest, they go partly to 1 Fe at 3.7 Å from the empty site. The moment within that atom's sphere is 3.2 μB, against 4.0 in the crystal. Of the three starts, one ended in that state. The start on 3 Fe at 3.7 Å ended with them partly on 2 Fe at 3.7 Å, 0.06 eV higher. The start on 2 Fe at 3.7 Å and 1 Fe at 5.9 Å ended with them partly on 2 Fe at 3.7 Å, 0.06 eV higher. No start put a lone hole on a single anion. Other placements may be lower.", "A learned potential (PET-OMat) gave DFT its first guesses. It also pushed the atoms around this vacancy to look for other minima, and the lowest that it reached in that way led DFT to the form that counts. Such a search can miss a still lower one. Four further starting structures for DFT, on one of the sites, had a new bond between two of the vacancy's anions, or one anion moved into the empty site. Those gave no clearly lower form. Also relaxed: Fe1 from a pushed guess, 0.18 eV higher (its largest move is H's 1.74 Å and its shortest new contact is O–O at 1.44 Å); Fe2 from a starting structure with bonded anions, 0.53 eV higher (its largest move is H's 1.23 Å and its shortest new contact is O–O at 2.17 Å); Fe2 from its first guess, 0.57 eV higher (its largest move is Na's 0.81 Å and its shortest new contact is Na–O at 2.27 Å); Fe1 from its first guess, 0.63 eV higher; Fe2 from a starting structure with an anion in the empty site, 0.77 eV higher; Fe2 from a starting structure with an anion in the empty site, 2.24 eV higher.", "The remaining notes are on the crystal's structure and ground state.", "The crystal's relaxation began in space group R-3m with 26 atoms in the primitive cell, and didn't keep that symmetry.", "In rougher runs, whose k-points may differ, another magnetic order lies only 0.6 meV per Fe above the one that is given, and has a gap in r²SCAN+U that is about 0.3 eV narrower.", "A non-collinear magnetic order, of which none was calculated, is likely to be lower."]}, "run_times": {"this_property": ["The learned potential PET-OMat, relaxations of a supercell with a vacancy (103 atoms, 2 defect positions): 6.0 min on 16 vCPUs (AMD EPYC).", "r²SCAN+U relaxation in a fixed cell, 26 runs (8 k-points, spin-polarised): from 1.8 min (103 atoms, 13 steps) to 8.8 min (103 atoms, 12 steps) on 16 vCPUs, summing to 2.0 h.", "r²SCAN+U single point, 3 runs (spin-polarised): from 38 s (52 atoms, 32 k-points) to 2.2 min (103 atoms, 16 k-points) on 16 vCPUs (Intel Xeon), summing to 3.7 min.", "Together these used 34 vCPU-hours.", "Its runs, timed or not, include those on the perfect crystal, but not any shared ones behind its element's energy."]}}